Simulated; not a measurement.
{"formula": "CsNaZnS2", "space_group": "C2/c", "property": "effective masses", "method": {"name": "r²SCAN+rVV10 without spin–orbit coupling or phonons, as the bare bands' conductivity masses, averaged over each edge's carriers at 300 K", "program": "The DFT code and BoltzTraP2 26.3.1", "known_error": "In our tests against HSE06 with spin–orbit coupling, r²SCAN's mean masses were 8% off for the electrons of 12 semiconductors and 13% off for the holes of nine, which were mostly too light."}, "notes": ["A carrier's mass is the harmonic mean over directions.", "The distance to the next band is the least at one k-point, among the states within 0.1 eV of the edge.", "The remaining notes are on the crystal's structure and ground state.", "The gap in r²SCAN+rVV10 is typically 20 to 30% too narrow, by our tests."], "values": {"electron_mass_mₑ": 0.29, "electron_masses_by_direction_mₑ": {"at 12° from c": 0.27, "at 12° from the normal to the bc plane": 0.29, "along b": 0.31}, "electron_density_of_states_mass_mₑ": 0.28, "effective_density_of_conduction_states_at_300_K_per_cm3": 3.7e+18, "conduction_bottom_at": "Γ", "distance_to_the_next_conduction_band_eV": 0.85, "hole_mass_mₑ": 1.5, "hole_masses_by_direction_mₑ": {"at 9° from the normal to the bc plane": 0.82, "along b": 2.5, "at 9° from c": 2.8}, "hole_density_of_states_mass_mₑ": 1.6, "effective_density_of_valence_states_at_300_K_per_cm3": 5e+19, "valence_top_at": "Γ", "distance_to_the_next_valence_band_eV": 0.03}, "structure": {"cell": {"a": 7.601, "b": 12.242, "c": 6.324, "beta": 118.91}, "sites": [["Cs", "4e", 0, 0.1212, 0.25], ["Na", "4e", 0, 0.7569, 0.25], ["Zn", "4e", 0, 0.4969, 0.25], ["S", "8f", 0.1791, 0.3935, 0.1047]], "relaxed_in": "r²SCAN+rVV10", "starting_structure": "a calculated one, made by putting other elements into a structure from the Materials Project or the Crystallography Open Database and relaxing it with the learned potential PET-OMat"}, "ground_state": {"method": "r²SCAN+rVV10", "program": "dft", "energy_above_hull_meV_per_atom": 0, "magnetic_order": "none"}, "run_times": {"this_property": ["r²SCAN+rVV10 single point with band energies, 5 runs (10 atoms, 36 k-points): from 8 s (bands at 228 k-points) to 16 s (bands at 320 k-points) on 16 vCPUs (Intel Xeon), summing to 54 s.", "r²SCAN+rVV10 single point with band energies (10 atoms, 36 k-points, bands at 26 k-points): 15 s on 4 vCPUs (Intel Xeon).", "BoltzTraP2, band interpolation and Boltzmann transport (10 atoms, 5 bands, 583 irreducible k-points): 20 s on 4 vCPUs (AMD EPYC).", "Together these used 17 vCPU-minutes."]}}